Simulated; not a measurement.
{"step": "Al(N(CH3)2)(acac)* → Al(acac)* + N(CH3)2*", "abbreviations": {"acac": "acetylacetonate, C5H7O2"}, "face": "IrAl(110)", "about": "Part of a network of reactions for the thermal atomic layer deposition of IrAl on itself. The slab was cut from the crystal at rev-vdW-DF2's lattice (a = 3.006 Å), and is 6.5 Å thick, with its lowest 50% of atoms held and Al and Ir outermost. In rev-vdW-DF2 it had the lowest surface energy, by only 1 to 3%, of 8 endings of 5 low-index faces that aren't polar, each in its smallest cell, at chemical potentials midway between those of the film's equilibria with its two neighbouring solids. In rev-vdW-DF2's tests of this slab with Cl, CO and an adatom, a finer k-mesh than the energies' moved an energy of adsorption by up to 0.04 eV (2.2%), a wider cell (where the site was the same) by 0.02 eV (1.0%), and more held layers by 0.08 eV (4.1%), where the percentages are of those energies' mean size.", "method": "Plane-wave PAW DFT in our DFT code. rev-vdW-DF2 made the structures and vibrations, from starts that learned potentials proposed, and r²SCAN+rVV10, optB88-vdW and RPBE are single points on those structures. optB88-vdW is close kin to rev-vdW-DF2, so their agreement shows little, and RPBE has no dispersion, so it binds large fragments too weakly. A star marks what is adsorbed. Each fragment is alone in its cell on a clean face, where a film that grows is crowded and rough. Energies are electronic, with no zero-point energy unless they say so. The slab is Al56Ir56, with its lowest 56 atoms held, in a cell of 1.79 nm² by 27.5 Å, with a dipole correction. Its k-mesh is 2×2 shifted for structures and 2×2 shifted for energies, which are extrapolated from a Gaussian smearing of 0.2 eV. Each energy had a search for lower electronic states. rev-vdW-DF2's also tested for a magnet, and the other methods have spin only where it found one. Wavenumbers are with the slab held still, so by the reduced mass the stretch of a bond to one of its atoms is too low, by up to about half where that atom is much the lighter. Reactants and products are each at their lowest found, and apart, from runs that aren't among those timed here. Atoms count as bonded within 1.22 times the sum of their covalent radii plus 0.1 Å, and hollows of different stacking aren't told apart.", "search": "The learned potential PET-MAD began 18 scans and 40 guesses with the bonds half made, and refined the lowest, which it also tried at 24 other places. Another learned potential climbed from 32 copies of the lowest tops. DFT tried 2 of the lowest paths, and a lower one may exist. Moves between sites and conformers are taken to be faster than the step. One calculator jumped between all these structures, which is the likely cause of any warning on its trajectory's energy.", "known_errors": ["Against 15 barriers of small molecules on Ru, Rh, Ir and NiAl, derived from measurements (three are those of functionals that match molecular beams, one of them RPBE), the mean absolute error was 0.41 eV (46% of the mean size) in rev-vdW-DF2, 0.50 (55%) in r²SCAN+rVV10, 0.35 (39%) in optB88-vdW and 0.16 (18%) in RPBE. On average rev-vdW-DF2 put the 7 from the gas 0.56 eV (77%) too low, the 5 splittings on the surface 0.29 eV (31%) too low and the 3 recombinations 0.28 eV (22%) too high. In rev-vdW-DF2, 29 differences between them of over 0.2 eV (0.87 on average) were 58% off, and 86% had the right sign. So rev-vdW-DF2 missed our pass mark (0.2 eV and 25%, with differences under 50% off and 85% right in sign). RPBE met it. Trends between faces are barely tested. No measured case had a halogen, a precursor or a large ligand, or was on Mo or a silicide.", "In all 26 whole reactions that were checked against tabulated enthalpies (of metal halides, carbonyls and RuO₄), all four methods put the way from the gaseous precursor to the film too far uphill, by a mean 1.6 to 1.9 eV a molecule (47% to 57% of the mean size). Their spread doesn't show this error, and how it's shared among the steps is unknown.", "A random 162 steps were searched again on PET-MAD alone, about three times as hard and from another seed. In rev-vdW-DF2 its top was over 0.1 eV lower (about 14% of a typical barrier) in 24, and that much higher in 11. Only 10 of the lower ones were converged saddles that lead to the products, and those were at most 0.5 eV lower.", "As a test of the program alone, VASP made r²SCAN+rVV10 single points on the same structures for 1099 steps of smaller fragments without spin. Its barriers differed from our DFT code's by a mean 0.004 eV (0.6% of their mean size), and by at most 0.03."], "outcome": "The top is a saddle that was converged on DFT's forces, with a negative curvature along its mode. DFT relaxations from its two sides gave the structures before and after it. Those could stop at 0.05 eV/Å, so either may be a shelf and no true minimum.", "top_above_the_reactants_eV": {"rev-vdW-DF2": 1.14, "r²SCAN+rVV10": 1.14, "optB88-vdW": 1.24, "RPBE": 1.25, "range": "0.11 eV, 9% of their mean size (0.10 eV without RPBE)"}, "reaction_energy_eV": {"rev-vdW-DF2": 0.51, "r²SCAN+rVV10": 0.43, "optB88-vdW": 0.66, "RPBE": 0.38, "range": "0.28 eV, 57% of their mean size (0.23 eV without RPBE)", "signs": "agree"}, "rates": {"about": "By transition-state theory, at kT/h over the highest in free energy of the top and the two sides, with no tunnelling, diffusion or count of equivalent paths. Where two fragments meet, a constant is per site, and is to be multiplied by both coverages. The adsorbate's atoms vibrate harmonically on a rigid slab, with imaginary modes and those under 50 cm⁻¹ raised to that, which understates the entropy of what is loosely bound.", "°C": [200, 300, 400], "forward": {"rev-vdW-DF2_zero_point_change_to_the_top_eV": -0.05, "rev-vdW-DF2_prefactor_over_the_top_at_300_°C_per_s": "1.8e+12", "log10_rate_constant_per_s": {"rev-vdW-DF2": [0.7, 2.7, 4.2], "r²SCAN+rVV10": [0.7, 2.7, 4.2], "optB88-vdW": [-0.4, 1.8, 3.4], "RPBE": [-0.6, 1.7, 3.3], "range": [1.3, 1.0, 0.9], "range_without_RPBE": [1.1, 0.9, 0.8]}}, "backward": {"rev-vdW-DF2_zero_point_change_to_the_top_eV": -0.03, "rev-vdW-DF2_prefactor_over_the_top_at_300_°C_per_s": "1.5e+12", "log10_rate_constant_per_s": {"rev-vdW-DF2": [5.7, 6.9, 7.7], "r²SCAN+rVV10": [5.0, 6.2, 7.1], "optB88-vdW": [6.3, 7.4, 8.1], "RPBE": [3.1, 4.7, 5.8], "range": [3.2, 2.7, 2.3], "range_without_RPBE": [1.3, 1.2, 1.0]}}}, "in_rev-vdW-DF2": {"apart": {"Al(N(CH3)2)(acac)*": "Al to 1 Al and 1 Ir; N to 1 Al", "Al(acac)*": "Al to 2 Al and 2 Ir", "N(CH3)2*": "N to 1 Al and 1 Ir"}, "along_the_path": {"before": {"eV_against_the_top_on_the_structures_mesh": -1.14, "parting_Al1–N20_Å": 1.93, "bonded": "Al to 1 Al and 1 Ir; N to 1 Al"}, "top": {"eV_against_the_top_on_the_structures_mesh": 0.0, "parting_Al1–N20_Å": 2.67, "bonded": "Al to 2 Al and 2 Ir; O to 1 Al; N to 1 Al"}, "after": {"eV_against_the_top_on_the_structures_mesh": -0.45, "parting_Al1–N20_Å": 3.51, "bonded": "Al to 2 Al and 2 Ir; N to 1 Al and 1 Ir"}}, "at_the_top": {"bonds_to_the_slab_Å": {"Al1–Ir(s)": [2.47, 2.53], "Al1–Al(s)": [2.74, 2.83], "O7–Al(s)": [2.11], "N20–Al(s)": [1.95]}, "own_bonds_Å": {"C2–C6": 1.48, "Al1–O7": 1.93, "C6–O7": 1.31, "C6–C8": 1.4, "C8–C10": 1.4, "C10–C11": 1.5, "Al1–O15": 1.82, "C10–O15": 1.3, "C16–N20": 1.47, "N20–C21": 1.47}, "bader_charge_e": 0.45, "bader_charges_e": {"Al1": 2.16, "C2": -0.01, "C6": 0.68, "O7": -1.39, "C8": -0.02, "C10": 0.72, "C11": 0.02, "O15": -1.31, "C16": 0.31, "N20": -1.28, "C21": 0.31}, "work_function_eV": {"clean": 5.18, "with_it": 3.87}, "d_band_centre_of_the_bonded_atoms_when_clean_eV": -1.7, "largest_move_of_a_slab_atom_Å": 0.21, "wavenumbers_cm-1": "143i 36 57 73 90 112 123 132 154 162 169 176 217 217 236 244 259 269 279 306 337 402 427 482 495 529 591 633 679 791 900 940 943 997 1006 1014 1015 1016 1059 1101 1114 1173 1194 1283 1320 1347 1353 1369 1384 1387 1401 1409 1416 1420 1420 1428 1448 1488 1536 2829 2860 2874 2906 2924 2926 2933 2950 2961 3003 3046 3058 3125", "structure_Å": "Al1 0.00 0.00 1.84; C2 -2.42 3.24 3.21; H3 -3.27 3.04 2.53; H4 -1.85 4.05 2.72; H5 -2.79 3.57 4.19; C6 -1.59 2.02 3.30; O7 -1.06 1.58 2.19; C8 -1.37 1.34 4.51; H9 -1.83 1.74 5.41; C10 -0.62 0.17 4.61; C11 -0.44 -0.52 5.93; H12 0.63 -0.56 6.18; H13 -0.99 -0.03 6.74; H14 -0.78 -1.57 5.84; O15 -0.01 -0.40 3.61; C16 1.56 -3.05 2.81; H17 2.46 -3.63 3.09; H18 1.04 -2.76 3.74; H19 0.90 -3.71 2.22; N20 1.92 -1.85 2.04; C21 2.87 -1.06 2.83; H22 2.45 -0.85 3.83; H23 3.09 -0.10 2.35; H24 3.83 -1.60 2.97; Al(s) -1.25 1.85 0.11; Al(s) 1.33 -1.73 0.19; Ir(s) -1.19 -0.84 -0.15; Ir(s) 1.25 0.91 -0.16"}}, "notes": ["Whatever has over nine atoms other than H is in a wider cell than the rest. Each energy is taken against its own cell's clean slab."], "run_times": ["a search for a fragment's poses with the learned potential PET-MAD (136 atoms): 1,761 s on 16 vCPUs (Intel Xeon).", "a search for a step's saddles with the learned potential PET-MAD (136 atoms): 914 s on 16 vCPUs (AMD EPYC).", "rev-vdW-DF2 search for a saddle and its ends in our DFT code, with the learned potential PET-MAD choosing the steps (136 atoms): 5,051 s on 16 vCPUs (Intel Xeon).", "rev-vdW-DF2 relaxation of a slab in our DFT code (112 atoms): 81 s on 16 vCPUs (AMD EPYC).", "rev-vdW-DF2 single point on a slab in our DFT code, with a search for lower electronic states, 3 runs (112 to 136 atoms): 55 to 1,092 s each on 16 vCPUs (AMD EPYC, Intel Xeon).", "r²SCAN+rVV10 single point on a slab in our DFT code, with a search for lower electronic states, 2 runs (112 to 136 atoms): 202 to 490 s each on 16 vCPUs (AMD EPYC, Intel Xeon).", "optB88-vdW single point on a slab in our DFT code, with a search for lower electronic states, 2 runs (112 to 136 atoms): 88 to 92 s each on 16 vCPUs (AMD EPYC, Intel Xeon).", "RPBE single point on a slab in our DFT code, with a search for lower electronic states, 2 runs (112 to 136 atoms): 48 s each on 16 vCPUs (AMD EPYC).", "searches for saddles and their ends with a learned potential, and not DFT (136 atoms): 29 s on one shared H100.", "rev-vdW-DF2 force constants of an adsorbate by finite differences in our DFT code, 4 runs (136 atoms): 1,069 to 2,890 s each on 16 vCPUs (AMD EPYC, Intel Xeon)."]}